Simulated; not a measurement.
{"formula": "CdGaIO6", "space_group": "P-31c", "property": "effective masses", "method": {"name": "r²SCAN without spin–orbit coupling or phonons, as the bare bands' conductivity masses, averaged over each edge's carriers at 300 K", "program": "The DFT code and BoltzTraP2 26.3.1", "known_error": "We have no test on bands as narrow as its holes', whose masses depend strongly on the functional, and whose real carriers often hop as small polarons, while in our tests the electrons' masses of 12 semiconductors were 8% off HSE06's."}, "notes": ["A carrier's mass is the harmonic mean over directions.", "The distance to the next band is the least at one k-point, among the states within 0.1 eV of the edge.", "The remaining notes are on the crystal's structure and ground state.", "The gap of an oxide of Zn, Cd, In or tetravalent Sn in r²SCAN is often half the real one."], "values": {"electron_mass_mₑ": 0.33, "electron_masses_by_direction_mₑ": {"in the ab plane": 0.31, "along c": 0.36}, "electron_density_of_states_mass_mₑ": 0.32, "effective_density_of_conduction_states_at_300_K_per_cm3": 4.5e+18, "conduction_bottom_at": "Γ", "distance_to_the_next_conduction_band_eV": 1.34, "hole_mass_mₑ": 4.6, "hole_masses_by_direction_mₑ": {"in the ab plane": 5.0, "along c": 3.9}, "hole_density_of_states_mass_mₑ": 13, "effective_density_of_valence_states_at_300_K_per_cm3": 1.2e+21, "valence_top_at": "M", "distance_to_the_next_valence_band_eV": 0.0}, "structure": {"cell": {"a": 5.098, "c": 9.68}, "sites": [["Cd", "2b", 0, 0, 0], ["Ga", "2c", "1/3", "2/3", 0.25], ["I", "2d", "2/3", "1/3", 0.25], ["O", "12i", 0.0137, 0.3756, 0.6408]], "relaxed_in": "r²SCAN", "starting_structure": "a calculated one from the Alexandria database"}, "ground_state": {"method": "r²SCAN", "program": "dft", "energy_above_hull_meV_per_atom": 0, "magnetic_order": "none"}, "run_times": {"this_property": ["r²SCAN single point with band energies (18 atoms, 48 k-points, bands at 40 k-points): 11 s on 4 vCPUs (Intel Xeon).", "r²SCAN single point with band energies, 4 runs (18 atoms, 48 k-points): from 19 s to 30 s (both of those: bands at 320 k-points) on 16 vCPUs (Intel Xeon), summing to 95 s.", "BoltzTraP2, band interpolation and Boltzmann transport (18 atoms, 7 bands, 381 irreducible k-points): 11 s on 4 vCPUs (AMD EPYC).", "Together these used 27 vCPU-minutes."]}}